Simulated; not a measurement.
{"formula": "Th2SbN2", "space_group": "I4/mmm", "property": "electron–phonon coupling and superconductivity", "method": {"name": "An attempt at harmonic phonons and their coupling to the electrons by linear response in r²SCAN, without spin–orbit coupling, and then at the isotropic Eliashberg equations, with an assumed μ* of 0.13, the conventional value (arXiv:cond-mat/9604124), which we take at the phonons' root mean square energy", "program": "dft", "known_error": "In our tests, several metals that have been made had an imaginary phonon in PBEsol, and of the 48 that didn't, three had one in r²SCAN."}, "notes": ["The DFT code relaxed the crystal again in r²SCAN, where its volume is the same. Linear response gave its harmonic phonons and their coupling to the electrons, on a mesh that stands for a supercell 11 Å wide. The electrons' smearing of 0.4 eV, with which the phonons were calculated, can hide a weak charge-density wave. For the sums over the Fermi surface, the phonons and their coupling were interpolated onto a much denser mesh.", "Spin–orbit coupling is left out, which may matter with Th."], "caution": "Some of these results are doubtful; see the notes after them.", "structure": {"cell": {"a": 4.051, "c": 13.897}, "sites": [["Th", "4e", 0, 0, 0.3333], ["Sb", "2a", 0, 0, 0], ["N", "4d", 0, 0.5, 0.25]], "relaxed_in": "r²SCAN", "starting_structure": "a measured one from the Crystallography Open Database"}, "values": {"electron_phonon_coupling_lambda": null, "superconducting_temperature_K": null}, "ground_state": {"method": "r²SCAN", "program": "dft", "energy_above_hull_meV_per_atom": 0, "magnetic_order": "none"}, "notes_on_the_results": {"notes": ["No value is given. In r²SCAN it has an imaginary harmonic phonon, of 3.5i meV at q = (0.2, 0.2, 0) in the reciprocal axes of the cell that is given. The crystal may distort, or be held by its atoms' own motion, or the functional may be wrong. A mode this small can also come from too few k-points. In that phonon, Sb has 92% of the atoms' mean square displacement. That displacement is 100% in the plane of a and b. Of the mean square motion between Sb and its nearest neighbours (N, Th and Sb), 30% is along the bonds and the rest across them. There were 2 runs, in which the phonons' mesh, the k-points and the Fermi surface's mesh stood for supercells of the following widths. At 11, 33 and 88 Å, some phonons came out imaginary between the calculated wavevectors, and λ was 0.76. At 14, 28 and 111 Å, a calculated phonon was imaginary, at 3.5i meV. The last run that gave numbers is the one at 11, 33 and 88 Å.", "The run's numbers follow all the same. They may be far off.", "Coupling: λ = 0.76, with 0.18 states per eV per atom at r²SCAN's Fermi level. The phonons that couple have a logarithmic mean of 4.6 meV and a root mean square of 8.0 meV, so λ⟨ω²⟩ = 49 meV². That product goes inversely as the mass of the atoms that move, so it weighs light atoms most, and compares the strength of scattering only between crystals of like masses. The highest phonon is 84.3 meV.", "Phonons under 4.5 meV give half of λ. By wavevector, the 19% of the zone that couples most strongly gives half. The three lowest of the 15 branches give 95%. By the atoms that move, Th gives 0.12, Sb gives 0.62 and N gives 0.01.", "Transition: the isotropic Eliashberg equations give 1.7 K with an assumed repulsion of μ* = 0.13 at the phonons' root mean square energy, 2.2 K with 0.10 and 1.3 K with 0.16. McMillan's formula gives 1.8 K, and Allen and Dynes's 1.9 K.", "The anisotropic equations, which let the gap vary over the Fermi surface as it can in a clean crystal, and follow the density of states away from the Fermi level, give 1.8 K. At a quarter of that temperature, the middle 90% of the states at the Fermi level have gaps of 0.20 to 0.33 meV, a spread of 47% of their mean.", "The coupling makes the electrons 1 + λ = 1.76 times as heavy, and with that their heat capacity over the temperature is γ = 3.66 mJ/(mol K²) per formula unit. The bands alone give a plasma energy of E = 3.9 eV and a Fermi speed of v = 0.86 × 10⁶ m/s, in the mean over directions. Without defects, the London penetration depth is then ħc√(1 + λ)/E = 67 nm. Mitrović's fit gives a superconducting gap of Δ = 0.271 meV for the isotropic transition, and so a coherence length of ħv/(πΔ(1 + λ)) = 379 nm.", "With an eighth of the points on the mesh for the Fermi surface, λ comes out 6% lower, and the transition 0.3 K lower. That is usually mostly the coarser mesh's own error, and no error bar. The full mesh's density of states is within 3% of the converged one. These numbers are from the run at 11, 33 and 88 Å. The phonons were calculated directly at none of the wavevectors that would double the primitive cell, so an instability there could be missed. The usual correction of the interpolated phonons, from a finer mesh of k-points, couldn't be had, so they are interpolated plainly, which can put λ a fifth or more off."]}, "run_times": {"this_property": ["r²SCAN single point, 2 runs (5 atoms): 8 s (72 k-points) and 17 s (800 k-points) on 4 vCPUs (Intel Xeon).", "r²SCAN relaxation (5 atoms, 400 k-points, 3 steps): 17 s on 4 vCPUs (Intel Xeon).", "r²SCAN DFPT electron–phonon coupling with its ground state, Boltzmann resistivity and Eliashberg equations (5 atoms, 243 k-points, 9-point q-mesh, 4,608-point fine k- and q-mesh): 10 min on 16 vCPUs (AMD EPYC).", "r²SCAN DFPT electron–phonon coupling with its ground state, Boltzmann resistivity and Eliashberg equations, stopped early after an imaginary phonon (5 atoms, 200 k-points, 25-point q-mesh): 3.6 min on 16 vCPUs (AMD EPYC).", "Together these used 3.8 vCPU-hours."]}}